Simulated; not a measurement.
{"formula": "Nb6Co16Ge7", "space_group": "Fm-3m", "property": "magnetocrystalline anisotropy and orbital moments", "method": {"name": "r²SCAN with spin–orbit coupling, by second variation with a local stand-in for r²SCAN's exchange–correlation kernel in the spins' response", "program": "dft", "known_error": "We haven't tested its orbital moments against measurements."}, "notes": ["Orbital moments are means over a site's atoms, within atomic spheres, in second variation, and positive where parallel to the atom's spin.", "The finest k-mesh has 125 points, with 199 empty bands and a smearing of 0.1 eV.", "The remaining notes are on the crystal's structure and ground state.", "r²SCAN puts the magnetic metals Cr, Fe and Co too low in energy beside many of their compounds, so one that has been made can seem unstable, most of all where that element is among its competing phases.", "r²SCAN can give a metal moments that are too large, or that the real one lacks, and can choose the wrong order."], "values": {"anisotropy_constant_MJ_per_m3": null, "orbital_moments_μB": {"spins along a": {"Co1": 0.048, "Co2": 0.052}}}, "structure": {"cell": {"a": 11.364}, "sites": [["Nb", "24e", 0.2977, 0, 0], ["Co", "32f", 0.1191, 0.1191, 0.1191], ["Co", "32f", 0.3289, 0.3289, 0.3289], ["Ge", "4a", 0, 0, 0], ["Ge", "24d", 0, 0.25, 0.25]], "relaxed_in": "r²SCAN", "starting_structure": "a calculated one from the Materials Project"}, "ground_state": {"method": "r²SCAN", "program": "dft", "energy_above_hull_meV_per_atom": 111, "magnetic_order": "antiferromagnetic"}, "notes_on_the_results": {"notes": ["In the calculated order, spins are parallel out to 2.54 Å, and opposed in all of the Co1–Co1 pairs at 2.71 Å and in none at 3.83 Å. An element's sites are numbered as they come in the structure. The real crystal's pattern can be another.", "Spin–orbit coupling is added to the collinear state by second variation. In r²SCAN the spin moments within atomic spheres are Co1 ±1.10, Co2 ±1.38 μB.", "The crystal and its order are cubic, so to second order in the coupling no direction is favoured. The fourth-order constant that is left isn't calculated. In a metal it is usually some hundredths of a MJ/m³, but can be much more where an atom has a large orbital moment."]}, "run_times": {"this_property": ["r²SCAN single point with force-theorem magnetic anisotropy (29 atoms, 5×5×5 k-mesh, spin-polarised): 2.6 min on 16 vCPUs (AMD EPYC)."]}}